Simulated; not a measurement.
{"formula": "CaCO3", "space_group": "Pnma", "property": "relaxed structure and ground state", "method": {"name": "RPBE", "program": "dft", "in_general": "The crystal is relaxed with density functional theory in a plane-wave PAW code, using RPBE, a GGA functional, with spin. DFT starts from a learned potential's guess (PET-MAD or PET-OMat) where that lies near the starting structure, and from the starting structure too where the guess goes far. A few collinear magnetic orders are tried wherever a moment survives, and the relaxation keeps the starting symmetry unless such an order lowers it. All this is at 0 K, for perfectly ordered crystals, without zero-point energy, spin–orbit coupling, a Hubbard U or long-range dispersion forces."}, "structure": {"cell": {"a": 5.985, "b": 5.076, "c": 8.136}, "sites": [["Ca", "4c", 0.2422, 0.25, 0.0847], ["C", "4c", 0.0805, 0.25, 0.7385], ["O", "4c", 0.0876, 0.25, 0.5796], ["O", "8d", 0.0839, 0.0283, 0.8193]], "relaxed_in": "RPBE", "starting_structure": "a measured one from the Crystallography Open Database", "before_relaxation": {"space_group": "Pnma", "cell": {"a": 5.743, "b": 4.962, "c": 7.969}, "sites": [["Ca", "4c", 0.2401, 0.25, 0.085], ["C", "4c", 0.0824, 0.25, 0.7381], ["O", "4c", 0.0945, 0.25, 0.5776], ["O", "8d", 0.0873, 0.025, 0.8199]]}}, "values": {"volume_Å3_per_atom": 12.36, "density_g_per_cm3": 2.69, "formation_energy_eV_per_atom": -2.112, "band_gap_eV": 4.36, "least_direct_gap_eV": 4.36, "magnetic_order": "none"}, "measured": ["Measured at an unlisted temperature: a = 5.743 Å, b = 4.962 Å and c = 7.969 Å (Caspi et al., Acta Crystallographica B, 2005; COD 2100187). The relaxed volume is 8.8% larger. In the measured cell, the relaxed fractional coordinates put every atom within 0.05 Å of its measured place."], "notes_on_the_results": {"notes": ["Relaxed CaCO₃: space group Pnma, 20 atoms in the primitive cell, 12.36 Å³ per atom, 2.69 g/cm³", "Neighbours: Ca has 9 O at 2.46 to 2.74 Å. C has 3 O (1 at 1.29 and 2 at 1.30 Å). O1 has 1 C at 1.29 Å and 3 Ca (1 at 2.46 and 2 at 2.74 Å). O2 has 1 C at 1.30 Å and 3 Ca (1 at 2.53, 1 at 2.59 and 1 at 2.61 Å). The shortest Ca–C distance is 2.98 Å.", "Formation energy: −2.112 eV per atom, from fcc Ca (space group Fm-3m), graphite (space group P6_3/mmc) and O₂ molecules.", "Magnetism: no moments survive from a start with parallel spins.", "Band gap (RPBE): 4.36 eV, direct, at Γ. The valence bands are as high at a point near k = (0.27, 0, 0), to within 0.01 eV. Here k is in the reciprocal axes of the conventional cell."]}, "run_times": {"this_calculation": ["RPBE single point, 2 runs (20 atoms): 6 s (160 k-points) and 22 s (54 k-points, spin-polarised) on 4 vCPUs.", "RPBE relaxation (20 atoms, 54 k-points, 11 steps): 38 s on 4 vCPUs (AMD EPYC).", "RPBE single point with band energies, 3 runs (20 atoms, 36 k-points): from 4 s (bands at 6 k-points) to 11 s (bands at 69 k-points) on 4 vCPUs (AMD EPYC), summing to 20 s.", "Together these used 5.7 vCPU-minutes."]}}